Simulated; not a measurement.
{"subject": "Diffusion of one Cu adatom on W(110) with Pt in a quarter of its top layer", "series": ["Adatoms on W(110) with Pt in a quarter of its top layer, in which the adatom changes", "Cu adatoms on W(110), with a solute in a quarter of its top layer, in which the solute changes"], "substrate": "The cell has Pt₄W₆₀ and one adatom, in 10.95 × 10.95 Å at 109°, and is 22.2 Å high. It was cut from the bcc crystal (a = 3.162 Å in r²SCAN+rVV10), with close-packed rows along x, and its lowest 32 atoms are held. The added element's arrangement is a chosen model, p(2×2), and wasn't compared with others, such as mixed, clustered or misfitted ones. The clean slab was relaxed in each semilocal method, also from one random shake, which found nothing lower by over 0.02 eV. No other reconstruction was tried, whatever the real face does.", "method": {"r²SCAN+rVV10": "Plane-wave PAW in the DFT code, with a cutoff of 570 eV (the middle of a smooth one), 3 × 3 k-points centred on Γ, Gaussian smearing of 0.15 eV extrapolated to zero, and a dipole correction. Sites and saddles were run without spin, unless a test of each found a lower magnetic state. Each site and saddle is converged to 0.03 eV/Å on DFT's own forces, and each saddle's DFT curvature along its path is negative or nearly zero, unless a doubt says otherwise. Forces had an SCF tolerance of 1e-6 eV an atom, which is looser than the default. Each energy had the default, and the program's search for lower electronic states.", "PBEsol": "Converged in the same way at its own lattice constant (-0.2%), with a cutoff of 420 eV. Its points began at r²SCAN+rVV10's, and it had no search of its own for other sites or paths.", "RPBE": "Converged in the same way at its own lattice constant (+1.1%), with a cutoff of 420 eV. Its points began at r²SCAN+rVV10's, and it had no search of its own for other sites or paths.", "search": "The learned potential PET-MAD-S v1.6.0 and then PET-OMat-S v1.0.0, corrected to this case's 31 r²SCAN+rVV10 points, proposed the structures. From 14 unlike places it found 2 sites and traced 4 paths between sites, and 5 exchanges with one surface atom, of which DFT followed the lowest if it came within about 0.6 eV of the hops. Every energy here is DFT's, but which sites a saddle joins, and the stability of each point in other directions, rest on that corrected potential.", "left_out": "The energies have no zero-point or thermal part, and no spin–orbit coupling. The cell is neutral, and the surface has no defects but those named."}, "known_errors": ["No measurement on a strained, capped, alloyed or partly covered metal was compared. Against 87 measured barriers on flat faces, mostly of metals, r²SCAN+rVV10's median error is 26% (0.08 eV), more often too high than too low, which misses our mark of 20%. Between cases that share an adatom or a substrate and differ by over 0.1 eV, it has the right order in 169 of 186 pairs, with a mean error of 47% of the mean difference. The measurements have errors too, and those of different laboratories sometimes differ severalfold. On the 67 that all three have, the median errors are 25% in r²SCAN+rVV10, 26% in PBEsol and 19% in RPBE.", "Against 26 measured adsorption energies of metal atoms, nearly all on metals, r²SCAN+rVV10's median error is 26% (0.53 eV; always guessing the measured median gives 15%), and it binds too strongly in 21. That misses our mark of 10%.", "A harder search from other starts, begun on another potential, was made for 24 random cases of this sort. It changed none of 31 barriers by over 0.03 eV, and 2 more had a value in only one of the searches. Rearranged structures are only met by chance, and it met one over 0.1 eV below the usual search's lowest in 1 of those cases. In one its lowest site was 1.6 eV (20%) higher.", "In 15 random cases on flat metals, two more layers with a finer k-mesh and more vacuum changed barriers by a mean of 0.01 eV (2% of their mean size) and at most 0.03 eV, and adsorption energies by a mean of 0.04 eV (1% or less of their mean size) and at most 0.14 eV. In 1 case the larger cell gave no barrier. In one more the two cells' lowest sites were unlike structures, 2.8 eV apart.", "In 11 random cases on flat metals, a wider cell changed barriers by a mean of 0.01 eV (3% of their mean size) and at most 0.07 eV, and adsorption energies by a mean of 0.04 eV (1% of their mean size) and at most 0.11 eV. In one more the two cells' lowest sites were unlike structures, 1.1 eV apart."], "meanings": "An adsorption energy is from the clean slab and the free atom, and is negative where the atom binds. A barrier for hopping is the highest saddle on the lowest route that was found from the adatom's lowest site to a copy of it, less that site's energy. A structure counts as rearranged, and not as a site, if an atom of the slab has left its place, or if the adatom lies over 2 Å below where it would touch the slab from above (by covalent radii). In an exchange the adatom takes a surface atom's place, and that atom becomes the adatom. Its barrier also counts from the lowest site.", "energies_eV": {"barrier for hopping, in the easiest direction": {"r²SCAN+rVV10": 0.401, "PBEsol": 0.423, "RPBE": 0.35}, "barrier for exchange with a surface atom": {"r²SCAN+rVV10": 0.678, "PBEsol": 0.674, "RPBE": 0.437}, "adsorption energy": {"r²SCAN+rVV10": -3.879, "PBEsol": -3.833, "RPBE": -2.983}}, "agreement_between_methods": ["The barrier for hopping spans 0.073 eV among these 3 methods, or 19% of their mean size.", "The adsorption energy spans 0.896 eV among these 3 methods, or 25% of their mean size.", "Of the easiest hop and exchange, the easiest hop is lower in r²SCAN+rVV10, PBEsol and RPBE.", "They agree on the sign of each energy that more than one of them gives."], "rates_per_second": {"about": "At 25, 100, 250 and 400 °C, for crossing one copy of that saddle from the site that its barrier counts from, by transition-state theory with no tunnelling or recrossing. Every method takes r²SCAN+rVV10's prefactors, which treat the adatom alone, on a held slab, as a quantum harmonic oscillator. The prefactors haven't been checked against measurements, and an error of 0.1 eV in a barrier changes a rate 49-fold at 25 °C and 5.6-fold at 400 °C.", "hopping, in the easiest direction": {"prefactor": "1.7e12, 1.7e12, 1.7e12, 1.7e12 (from vibrations of 1.7, 4.3 and 5.4 THz at the site, and 4.0 and 5.8 THz across the saddle)", "r²SCAN+rVV10": "2.9e5, 6.6e6, 2.4e8, 1.7e9", "PBEsol": "1.2e5, 3.3e6, 1.4e8, 1.2e9", "RPBE": "2.1e6, 3.2e7, 7.3e8, 4.1e9", "fastest_over_slowest": "17, 9.7, 5, 3.5"}, "exchange with a surface atom": {"prefactor": "1.7e12, 1.7e12, 1.7e12, 1.7e12 (assumed to be that for hopping in the easiest direction, so these rates may be tenfold off or more)", "r²SCAN+rVV10": "5.9e0, 1.2e3, 5.0e5, 1.4e7", "PBEsol": "7.0e0, 1.4e3, 5.5e5, 1.5e7", "RPBE": "7.1e4, 2.2e6, 1.1e8, 9.2e8", "fastest_over_slowest": "1.2e4, 1.8e3, 2.1e2, 64"}}, "routes_in_r²SCAN+rVV10": {"barrier for hopping, in the easiest direction": "Routes of this height span the whole plane. On the corrected potential one of them has 2 moves, of 2.8 and 2.7 Å, and advances by (1.8, -5.2) Å.", "barrier for exchange with a surface atom": "On the corrected potential the Pt atom that is pushed out ends 3.0 Å from where the adatom was."}, "sites_and_saddles_in_r²SCAN+rVV10": {"lowest site": {"place": "a long bridge (the lattice's own site)", "nearest_neighbours_A": "1 W at 2.47, 1 Pt at 2.47, 2 W at 2.79", "height_over_the_clean_slab's_outermost_atom_A": 1.75, "most_displaced_atom_of_the_slab": "Pt, by 0.23 Å", "adatom's_Bader_charge_e": -0.11, "adatom's_Hirshfeld_moment_muB": 0.0, "change_in_the_work_function_eV": -0.17, "atoms_around_the_adatom_A": "Cu 0.00 0.00 0.00; W -0.99 -1.40 -1.78; Pt 1.02 1.44 -1.73; W -1.83 1.20 -1.73; W 1.75 -1.33 -1.73; W -0.04 -0.06 -3.90"}, "saddle of the hop": {"energy_over_the_lowest_site_eV": 0.401, "place": "a short bridge", "nearest_neighbours_A": "1 Pt at 2.44, 1 W at 2.44", "height_over_the_clean_slab's_outermost_atom_A": 1.92, "most_displaced_atom_of_the_slab": "Pt, by 0.18 Å", "adatom's_Bader_charge_e": -0.01, "adatom's_Hirshfeld_moment_muB": 0.0, "change_in_the_work_function_eV": -0.26, "adatom's_rough_share_of_the_motion_along_the_path": 0.97, "atoms_around_the_adatom_A": "Cu 0.00 0.00 0.00; Pt 1.51 0.00 -1.92; W -1.50 -0.07 -1.93; W 0.41 2.50 -1.90; W -0.48 -2.57 -1.92; W 2.23 -2.66 -1.92; W -2.31 2.58 -1.94"}, "saddle of the exchange": {"energy_over_the_lowest_site_eV": 0.678, "nearest_neighbours_A": "1 Pt at 2.41, 1 W at 2.51, 2 W at 2.63", "height_over_the_clean_slab's_outermost_atom_A": 1.47, "most_displaced_atom_of_the_slab": "Pt, by 1.79 Å, with its neighbours 1 Cu at 2.41, 2 W at 2.58, 1 W at 2.61 Å", "adatom's_Bader_charge_e": -0.2, "adatom's_Hirshfeld_moment_muB": 0.0, "change_in_the_work_function_eV": 0.05, "adatom's_rough_share_of_the_motion_along_the_path": 0.43, "atoms_around_the_adatom_A": "Cu 0.00 0.00 0.00; Pt 1.39 1.97 -0.09; W -1.16 -1.63 -1.51; W 1.56 -1.51 -1.48; W -1.95 0.96 -1.48; W -0.19 -0.26 -3.62; W 3.37 1.08 -1.49; W -0.10 3.54 -1.49"}, "end of the exchange": {"nearest_neighbours_A": "1 Pt at 2.48, 1 W at 2.52, 2 W at 2.65, 2 W at 2.80, 1 W at 2.86, 1 W at 2.88, 1 W at 3.00, 1 W at 3.01", "height_over_the_clean_slab's_outermost_atom_A": -0.05, "most_displaced_atom_of_the_slab": "Pt, by 2.23 Å, with its neighbours 1 Cu at 2.48, 1 W at 2.51, 2 W at 2.67 Å", "place": "in the place of the atom that it pushed out", "adatom's_Bader_charge_e": -0.22, "adatom's_Hirshfeld_moment_muB": 0.0, "change_in_the_work_function_eV": -0.1, "atoms_around_the_adatom_A": "Cu 0.00 0.00 0.00; Pt 1.04 1.46 1.71; W -0.76 -1.07 -2.15; W -2.64 0.18 0.03; W 1.05 -2.43 0.02; W -0.67 2.71 0.08; W 2.78 0.27 0.08; W 1.12 1.58 -2.10; W -1.66 -2.35 0.00; W -1.59 1.50 -2.06; W 1.94 -1.00 -2.07; W 2.12 2.99 0.05"}, "other site 1": {"energy_over_the_lowest_site_eV": 0.045, "place": "a long bridge (the lattice's own site)", "nearest_neighbours_A": "2 W at 2.48, 1 Pt at 2.73, 1 W at 2.86", "height_over_the_clean_slab's_outermost_atom_A": 1.76, "most_displaced_atom_of_the_slab": "W, by 0.16 Å", "adatom's_Bader_charge_e": -0.16, "adatom's_Hirshfeld_moment_muB": 0.0, "change_in_the_work_function_eV": -0.16, "atoms_around_the_adatom_A": "Cu 0.00 0.00 0.00; W -1.06 -1.38 -1.77; W 0.95 1.46 -1.77; Pt 1.74 -1.23 -1.70; W -1.85 1.31 -1.75; W -0.01 0.00 -3.87"}}, "clean_surface": {"work_function_eV": {"r²SCAN+rVV10": 4.91, "PBEsol": 4.87, "RPBE": 4.64}, "top_layer's_d_band_centre_from_the_Fermi_level_eV": {"r²SCAN+rVV10": {"Pt": -3.14, "W": -0.11}}}, "free_atom": {"moment_muB": {"r²SCAN+rVV10": 1.0, "PBEsol": 1.0, "RPBE": 1.0}}, "run_times": ["r²SCAN+rVV10 relaxation of a bulk metal in the DFT code (1 atoms): 9 s on 8 vCPUs (AMD EPYC).", "r²SCAN+rVV10 relaxation of a clean slab (64 atoms): 638 s on 16 vCPUs (AMD EPYC).", "search for sites and paths on the learned potential PET-MAD-S v1.6.0 (65 atoms): 288 s on 8 vCPUs (Intel Xeon).", "r²SCAN+rVV10 single points that steer the search in the DFT code, 5 runs (65 atoms): 132 to 491 s each on 16 vCPUs (AMD EPYC, AMD EPYC 9755, AMD EPYC 9R45, Intel Xeon).", "search for sites and paths on the learned potential PET-OMat-S v1.0.0, corrected to the DFT points so far, 3 runs (65 atoms): 322 to 397 s each on 8 vCPUs (AMD EPYC, Intel Xeon).", "r²SCAN+rVV10 points that settle a minimum, and its search for lower states, in the DFT code, 3 runs (65 atoms): 817 to 1,515 s each on 16 vCPUs (AMD EPYC 9755, Intel Xeon).", "r²SCAN+rVV10 points that settle a saddle, and its search for lower states, in the DFT code, 3 runs (65 atoms): 670 to 2,279 s each on 16 vCPUs (AMD EPYC, Intel Xeon).", "r²SCAN+rVV10 single point of a clean slab, with the search for lower states, in the DFT code (64 atoms): 1,454 s on 16 vCPUs (AMD EPYC 9755).", "r²SCAN+rVV10 states of a free atom in the DFT code (1 atoms): 40 s on 8 vCPUs (AMD EPYC).", "r²SCAN+rVV10 single points for the adatom's vibrations in the DFT code, 2 runs (65 atoms): 453 to 501 s each on 16 vCPUs (Intel Xeon).", "PBEsol relaxation of a bulk metal in the DFT code (1 atoms): 8 s on 8 vCPUs (AMD EPYC).", "PBEsol relaxation of a clean slab, 2 runs (64 atoms): 32 to 276 s each on 16 vCPUs (AMD EPYC, Intel Xeon).", "PBEsol single point of a clean slab, with the search for lower states, in the DFT code (64 atoms): 277 s on 16 vCPUs (Intel Xeon).", "PBEsol states of a free atom in the DFT code (1 atoms): 11 s on 8 vCPUs (AMD EPYC).", "PBEsol points that settle a minimum, and its search for lower states, in the DFT code, 2 runs (65 atoms): 287 to 488 s each on 16 vCPUs (AMD EPYC 9755, Intel Xeon).", "PBEsol points that settle a saddle, and its search for lower states, in the DFT code, 3 runs (65 atoms): 297 to 635 s each on 16 vCPUs (AMD EPYC, Intel Xeon, Intel Xeon 6975P-C).", "RPBE relaxation of a bulk metal in the DFT code (1 atoms): 7 s on 8 vCPUs (AMD EPYC).", "RPBE relaxation of a clean slab, 2 runs (64 atoms): 26 to 641 s each on 16 vCPUs (Intel Xeon, Intel Xeon Platinum 8488C).", "RPBE single point of a clean slab, with the search for lower states, in the DFT code (64 atoms): 253 s on 16 vCPUs (AMD EPYC).", "RPBE states of a free atom in the DFT code (1 atoms): 11 s on 8 vCPUs (AMD EPYC).", "RPBE points that settle a minimum, and its search for lower states, in the DFT code, 2 runs (65 atoms): 247 to 842 s each on 16 vCPUs (AMD EPYC, Intel Xeon).", "RPBE points that settle a saddle, and its search for lower states, in the DFT code, 3 runs (65 atoms): 394 to 549 s each on 16 vCPUs (AMD EPYC 9755, Intel Xeon 6975P-C)."]}